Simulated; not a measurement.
{"formula": "BPO4", "space_group": "P3_121", "property": "orbital make-up of the electronic states", "method": {"name": "r²SCAN, with Löwdin's projections of the states", "program": "our DFT code", "known_error": "In our tests on 61 crystals, our DFT code and VASP agreed within 0.05 eV on a centre and 1 point on a share nine times in ten, but another choice of orbitals often changes a share by 10 to 60% of itself, and typically moves a centre by 0.1 eV, or by 0.3 for an early metal's d and 0.7 for a metal's p."}, "notes": ["Our DFT code projects the states on free atoms' orbitals, made orthogonal by Löwdin's method, and our own script averages over energy, so counts and shares are approximate.", "A shell's centre is the mean energy of the middle 80% of its filled states, over all its element's atoms, and its marks are the means around their 10% and 90% points. Its count includes its share of the bonds, so a formally empty shell has one too.", "What a shell has below the lowest energy that is counted, as in the 2s bands of N, O and F, is left out, so its count can be short.", "Energies are from the valence-band top, and states are counted down to −12 eV. A shell may have gaps between its marks, so its centre is a mean and needn't be a level. Weight in a distant band can pull a mark far out, and the centre too.", "The shares of the highest filled and the lowest empty state are means over any states that are degenerate with them. Those within 0.3 eV can differ, since a flatter band nearby can outweigh that state.", "The remaining notes are on the crystal's structure and ground state.", "A real form can lie above another if it is made at high pressure or temperature. DFT can also misrank two forms, as r²SCAN puts rutile above anatase, and hcp Co above bcc.", "The gap in r²SCAN is typically 20 to 30% too narrow, by our tests."], "caution": "Some of these results are doubtful; see the notes after them.", "structure": {"cell": {"a": 4.477, "c": 9.943}, "sites": [["B", "3a", 0.4661, 0, "1/3"], ["P", "3b", 0.4654, 0, "5/6"], ["O", "6c", 0.1232, 0.7183, 0.7764], ["O", "6c", 0.1358, 0.7293, 0.2812]], "relaxed_in": "r²SCAN", "starting_structure": "a measured one from the Crystallography Open Database"}, "values": {"filled_shells": {"B 2p": {"electrons_per_atom": 1.1, "centre_eV": -6.84, "lower_mark_eV": -9.3, "upper_mark_eV": -3.3}, "P 3p": {"electrons_per_atom": 1.1, "centre_eV": -6.07, "lower_mark_eV": -8.7, "upper_mark_eV": -2.4}, "O 2p": {"electrons_per_atom": 5.0, "centre_eV": -3.28, "lower_mark_eV": -8.4, "upper_mark_eV": -0.5}}, "shares_within_0.3_eV_of_the_valence_band_top_percent": {"O 2p": 98, "the rest": 1}, "shares_within_0.3_eV_of_the_conduction_band_bottom_percent": {"O 2p": 6, "B 2p": 3, "P 3p": 2, "the rest": 90}, "shares_of_the_highest_filled_state_percent": {"O 2p": 99, "the rest": 1}, "shares_of_the_lowest_empty_state_percent": {"O 2p": 5, "the rest": 95}}, "ground_state": {"method": "r²SCAN", "program": "our DFT code", "energy_above_hull_meV_per_atom": 27, "magnetic_order": "none"}, "notes_on_the_results": {"notes": ["The rest of the states lies in shells that aren't named, such as most elements' outer s, or in no orbital, as between the atoms. At the conduction-band bottom it is so large that the named shells are a poor description.", "The remaining notes are on the crystal's structure and ground state.", "The crystal lies 27 meV per atom above another structure of this formula, a measured one (COD 1010299) in space group I-4."]}, "run_times": {"this_property": ["Our DFT code, r²SCAN single point with density of states (18 atoms, 147 k-points, 1,176-point k-mesh for the density of states): 19 s on 16 vCPUs (AMD EPYC)."]}}